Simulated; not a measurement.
{"formula": "Ca3MgPd3", "space_group": "Cmcm", "property": "Bader charges", "method": {"name": "r²SCAN, with Bader's analysis of the density", "program": "our DFT code", "known_error": "In our tests on over 100 crystals, our DFT code's and VASP's mean charges of an element differed by 0.01 e in the median, and by about 0.3 e at most, in perchlorates, where our DFT code's match a calculation with all the electrons."}, "notes": ["Sites are numbered by element in the order of the structure's list, and are given only where an element's atoms differ by 0.05 e or more.", "A Bader charge is not an oxidation state: in a salt it's usually smaller, and in an alloy it also counts how the atoms share the space.", "Our own script averages the atoms' charges, and gives any maximum of the density on a bond between two like atoms of a non-metal or metalloid to those atoms.", "Electrons between the atoms, as in an electride, count as an atom's unless the density has a maximum there."], "structure": {"cell": {"a": 4.279, "b": 10.675, "c": 14.08}, "sites": [["Ca", "4c", 0, 0.016, 0.25], ["Ca", "8f", 0, 0.294, 0.1071], ["Mg", "4a", 0, 0, 0], ["Pd", "4c", 0, 0.7231, 0.25], ["Pd", "8f", 0, 0.417, 0.5888]], "relaxed_in": "r²SCAN", "starting_structure": "a calculated one from the Alexandria database"}, "values": {"mean_charges_e": {"Ca": 1.33, "Mg": 1.29, "Pd": -1.76}, "charges_of_unlike_sites_e": {"Pd1": -1.56, "Pd2": -1.87}, "mean_basin_volumes_Å3": {"Ca": 15.2, "Mg": 9.9, "Pd": 35.1}}, "ground_state": {"method": "r²SCAN", "program": "our DFT code", "energy_above_hull_meV_per_atom": 0, "magnetic_order": "none"}, "run_times": {"this_property": ["Our DFT code, r²SCAN single point with Bader charges (14 atoms, 288 k-points): 14 s on 16 vCPUs (AMD EPYC)."]}}